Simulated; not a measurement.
{"formula": "CsK4Pd3F12", "space_group": "Im-3", "property": "magnetic ground state among collinear orders", "method": {"name": "r²SCAN", "program": "dft", "known_error": "On oxides and halides that come out as metals without a U in our tests, it told rightly whether a magnet has a net moment or is an antiferromagnet in 25 of 44, and gave moments to 32 of 38 that have no magnetic order. Its competing phases and elements may have used any of our builds. Put on one zero, their energies agreed within 0.13 meV per atom in nine of ten, but about one magnetic run in fifty ended in another state."}, "notes": ["The moments are spins alone, and a site's is that within a sphere whose radius is about 0.4 of its atom's shortest bond.", "Without a U, r²SCAN can turn an insulating oxide or halide with moments into a metal.", "r²SCAN can give a metal moments that are too large, or that the real one lacks, and can choose the wrong order."], "caution": "Some of these results are doubtful; see the notes after them.", "values": {"magnetic_order": "ferromagnetic", "kind_of_order_is_decided_in_this_method": false, "net_moment_μB_per_formula_unit": 1.0, "magnetisation_T": 0.031, "site_moments_μB": {"Pd": 0.2}, "spin_polarisation_at_fermi_level_percent": -100, "whole_band_gap_of_the_insulating_spin_eV": 2.71, "list_of_orders": [{"order": "parallel spins", "energy_meV_per_magnetic_atom": 0}, {"order": "spins opposed in 1/3 of the Pd–Pd pairs at 4.53 Å and 2/3 at 6.40 Å", "energy_meV_per_magnetic_atom": 3.8}, {"order": "spins opposed in 1/3 of the Pd–Pd pairs at 4.53 Å and half at 6.40 Å", "energy_meV_per_magnetic_atom": 5.3}, {"order": "spins opposed in 2/3 of the Pd–Pd pairs at 4.53 Å and 2/3 at 6.40 Å (0.2 μB on only 2/3 of the Pd)", "energy_meV_per_magnetic_atom": 8.3}]}, "structure": {"cell": {"a": 9.054}, "sites": [["Cs", "2a", 0, 0, 0], ["K", "8c", 0.25, 0.25, 0.25], ["Pd", "6b", 0, 0.5, 0.5], ["F", "24g", 0, 0.147, 0.3416]], "relaxed_in": "r²SCAN", "starting_structure": "a calculated one from the Alexandria database"}, "ground_state": {"method": "r²SCAN", "program": "dft", "energy_above_hull_meV_per_atom": 72}, "notes_on_the_results": {"notes": ["By their coarse meshes of k-points, the list's energies can be several meV off.", "The polarisation is averaged over about 0.1 eV, and is negative since it favours the minority spin.", "The magnetic order is undecided, since the lowest states are too close to rank with confidence. One of them has opposed spins and no net moment, and the values are for another.", "This is the lowest state found from six collinear starts. The list's distances and energies, per Pd, are from rougher runs with fewer k-points, on the structure relaxed from parallel spins. With the full k-points, and relaxed only where that promised a gain, the best other state lies 3.8 meV per Pd higher. The list leaves out the state without moments, which lies at +34.", "The ground state's Fermi level lies less than 0.1 eV below a gap of about 2.3 eV, with 1 hole between them for every 20 atoms. A functional without exact exchange, or a high symmetry, can spread out a carrier that the real crystal traps. It is a half-metal, with its gap in the majority spin."]}}